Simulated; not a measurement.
{"series": "Reduction of M(III) with 3 × fluoride, at a net charge of 0, to M(II), with no proton", "what_changes": "the element M", "about": "These values are gathered from the members' own records, and the series may have further members that aren't given here. A pair of members is compared in the methods that have both. The methods disagree on it if two put it in opposite orders, each by more than any stated margin, and it's otherwise too close to tell if one is within that margin. Signs are counted likewise. A percentage is null where the mean size is within the margin. Agreement between methods doesn't show that they're right.", "quantities": [{"quantity": "standard potential against the hydrogen electrode, in V, with 12 outer waters", "methods_and_checks": ["Single points in def2-TZVPD and SMD water, with any CCSD(T) in a local approximation (DLPNO) and near its basis limit, on B3LYP-D4's structures and vibrations of the lowest forms that a learned potential proposed, at 25 °C. Any CCSD(T) has ωB97M-V's outer waters. All methods share their arrangements, which scatter by about 6 kJ/mol a solute, so small differences between members may be chance. Against 76 potentials that were measured, or follow from measured constants, ωB97M-V's values with 12 outer waters were 0.20 V off on average (34% of their mean size), with a mean error of +0.12. The other methods' average misses were: PBE0-D3(BJ) 0.19, r²SCAN-D4 0.31, CCSD(T) 0.08 (on 12). Between like-charged cases that differ only in the ion or the ligand, the 104 changes were off by 35% of their measured mean size, and 96% of the 83 of 0.2 V or more had the right sign. Within one oxidation state, the 46 changes were off by 14% of their measured mean size, and 100% of the 35 of 0.2 V or more had the right sign. The check of ωB97M-V, whose marks were 0.3 V, 50% and 85%, was passed."], "members": [{"member": "V", "note": "[VF₃(H₂O)₃] + e⁻ ⇌ [VF₃(H₂O)₃]⁻.", "ωB97M-V": -0.67, "PBE0-D3(BJ)": -0.7, "r²SCAN-D4": -0.87}, {"member": "Cr", "note": "[CrF₃(H₂O)₃] + e⁻ ⇌ [CrF₃(H₂O)₂]⁻ + H₂O. Its record lists a doubt.", "ωB97M-V": -0.77, "PBE0-D3(BJ)": -0.64, "r²SCAN-D4": -1.13}, {"member": "Mn", "note": "[MnF₃(H₂O)₃] + e⁻ ⇌ [MnF₃(H₂O)₃]⁻.", "ωB97M-V": 0.7, "PBE0-D3(BJ)": 0.68, "r²SCAN-D4": 0.2}, {"member": "Fe", "note": "[FeF₃(H₂O)₃] + e⁻ ⇌ [FeF₃(H₂O)₃]⁻.", "ωB97M-V": 0.51, "PBE0-D3(BJ)": 0.37, "r²SCAN-D4": -0.12}, {"member": "Co", "note": "[CoF₃(H₂O)₃] + e⁻ ⇌ [CoF₃(H₂O)₃]⁻.", "ωB97M-V": 1.69, "PBE0-D3(BJ)": 1.91, "r²SCAN-D4": 1.01}, {"member": "Ni", "note": "[NiF₃(H₂O)₃] + e⁻ ⇌ [NiF₃(H₂O)₃]⁻.", "ωB97M-V": 2.67, "PBE0-D3(BJ)": 2.62, "r²SCAN-D4": 1.97}, {"member": "Cu", "note": "[CuF₃(H₂O)₃] + e⁻ ⇌ [CuF₃(H₂O)₃]⁻.", "ωB97M-V": 2.84, "PBE0-D3(BJ)": 2.75, "r²SCAN-D4": 1.94}, {"member": "Ru", "note": "[RuF₃(H₂O)₃] + e⁻ ⇌ [RuF₃(H₂O)₃]⁻.", "ωB97M-V": -0.35, "PBE0-D3(BJ)": -0.49, "r²SCAN-D4": -0.84}], "agreement": {"margin": 0.05, "all methods": {"on_each_member's_sign": {"agree": 7, "disagree": 1}, "on_each_pair's_order": {"agree": 25, "disagree": 1, "too_close_to_tell": 2}}, "PBE0-D3(BJ) against ωB97M-V": {"on_each_member's_sign": {"agree": 8, "disagree": 0}, "on_each_pair's_order": {"agree": 27, "disagree": 1}, "mean_difference": -0.015, "mean_absolute_difference_as_percent_of_the_mean_size": 8.0, "mean_absolute_difference_in_changes_between_members_as_percent_of_their_mean_size": 8.5}, "r²SCAN-D4 against ωB97M-V": {"on_each_member's_sign": {"agree": 7, "disagree": 1}, "on_each_pair's_order": {"agree": 26, "disagree": 0, "too_close_to_tell": 2}, "mean_difference": -0.557, "mean_absolute_difference_as_percent_of_the_mean_size": 43.7, "mean_absolute_difference_in_changes_between_members_as_percent_of_their_mean_size": 15.1}}}, {"quantity": "standard potential against the hydrogen electrode, in V, with no outer waters", "methods_and_checks": ["Single points in def2-TZVPD and SMD water, with any CCSD(T) in a local approximation (DLPNO) and near its basis limit, on B3LYP-D4's structures and vibrations of the lowest forms that a learned potential proposed, at 25 °C. Each species' form was chosen by ωB97M-V, allowing for outer waters, and so needn't be its lowest without them, or in another method. Against 76 potentials that were measured, or follow from measured constants, ωB97M-V's values with no outer waters were 0.47 V off on average (83% of their mean size), with a mean error of +0.43. The other methods' average misses were: PBE0-D3(BJ) 0.36, r²SCAN-D4 0.27, LC-ωPBE-D3(BJ) 0.44, CCSD(T) 0.29 (on 12). Between like-charged cases that differ only in the ion or the ligand, the 104 changes were off by 29% of their measured mean size, and 99% of the 83 of 0.2 V or more had the right sign. Within one oxidation state, the 46 changes were off by 18% of their measured mean size, and 100% of the 35 of 0.2 V or more had the right sign. The check of ωB97M-V, whose marks were 0.3 V, 50% and 85%, was missed."], "members": [{"member": "V", "note": "[VF₃(H₂O)₃] + e⁻ ⇌ [VF₃(H₂O)₃]⁻.", "ωB97M-V": -1.34, "PBE0-D3(BJ)": -1.55, "r²SCAN-D4": -1.78, "LC-ωPBE-D3(BJ)": -1.43}, {"member": "Cr", "note": "[CrF₃(H₂O)₃] + e⁻ ⇌ [CrF₃(H₂O)₂]⁻ + H₂O. Its record lists a doubt.", "ωB97M-V": -0.71, "PBE0-D3(BJ)": -0.82, "r²SCAN-D4": -1.29, "LC-ωPBE-D3(BJ)": -0.71}, {"member": "Mn", "note": "[MnF₃(H₂O)₃] + e⁻ ⇌ [MnF₃(H₂O)₃]⁻.", "ωB97M-V": 0.31, "PBE0-D3(BJ)": 0.08, "r²SCAN-D4": -0.41, "LC-ωPBE-D3(BJ)": 0.12}, {"member": "Fe", "note": "[FeF₃(H₂O)₃] + e⁻ ⇌ [FeF₃(H₂O)₂]⁻ + H₂O.", "ωB97M-V": 0.17, "PBE0-D3(BJ)": -0.1, "r²SCAN-D4": -0.65, "LC-ωPBE-D3(BJ)": 0.21}, {"member": "Co", "note": "[CoF₃(H₂O)₃] + e⁻ ⇌ [CoF₃(H₂O)₂]⁻ + H₂O.", "ωB97M-V": 1.51, "PBE0-D3(BJ)": 1.6, "r²SCAN-D4": 0.67, "LC-ωPBE-D3(BJ)": 1.5}, {"member": "Ni", "note": "[NiF₃(H₂O)₃] + e⁻ ⇌ [NiF₃(H₂O)₃]⁻.", "ωB97M-V": 2.03, "PBE0-D3(BJ)": 1.77, "r²SCAN-D4": 1.13, "LC-ωPBE-D3(BJ)": 1.8}, {"member": "Cu", "note": "[CuF₃(H₂O)₃] + e⁻ ⇌ [CuF₃(H₂O)]⁻ + 2 H₂O.", "ωB97M-V": 2.66, "PBE0-D3(BJ)": 2.39, "r²SCAN-D4": 1.59, "LC-ωPBE-D3(BJ)": 2.62}, {"member": "Ru", "note": "[RuF₃(H₂O)₃] + e⁻ ⇌ [RuF₃(H₂O)₃]⁻.", "ωB97M-V": -0.6, "PBE0-D3(BJ)": -0.99, "r²SCAN-D4": -1.23, "LC-ωPBE-D3(BJ)": -0.95}], "agreement": {"margin": 0.05, "all methods": {"on_each_member's_sign": {"agree": 6, "disagree": 2}, "on_each_pair's_order": {"agree": 26, "disagree": 2}}, "PBE0-D3(BJ) against ωB97M-V": {"on_each_member's_sign": {"agree": 7, "disagree": 1}, "on_each_pair's_order": {"agree": 27, "disagree": 1}, "mean_difference": -0.206, "mean_absolute_difference_as_percent_of_the_mean_size": 19.6, "mean_absolute_difference_in_changes_between_members_as_percent_of_their_mean_size": 9.1}, "r²SCAN-D4 against ωB97M-V": {"on_each_member's_sign": {"agree": 6, "disagree": 2}, "on_each_pair's_order": {"agree": 28, "disagree": 0}, "mean_difference": -0.75, "mean_absolute_difference_as_percent_of_the_mean_size": 64.3, "mean_absolute_difference_in_changes_between_members_as_percent_of_their_mean_size": 14.0}, "LC-ωPBE-D3(BJ) against ωB97M-V": {"on_each_member's_sign": {"agree": 8, "disagree": 0}, "on_each_pair's_order": {"agree": 26, "disagree": 2}, "mean_difference": -0.109, "mean_absolute_difference_as_percent_of_the_mean_size": 10.2, "mean_absolute_difference_in_changes_between_members_as_percent_of_their_mean_size": 9.3}}}]}